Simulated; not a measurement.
{"formula": "Re2C", "space_group": "P6_3/mmc", "property": "relaxed structure and ground state", "method": {"name": "vdW-DF3-opt2", "program": "VASP 6.6.1", "in_general": "The crystal is relaxed with density functional theory in VASP, a plane-wave PAW code, using vdW-DF3-opt2, a nonlocal van der Waals functional, with spin. DFT starts from a learned potential's guess (PET-MAD or PET-OMat) where that lies near the starting structure, and from the starting structure too where the guess goes far. A few collinear magnetic orders are tried wherever a moment survives, and the relaxation keeps the starting symmetry unless such an order lowers it. All this is at 0 K, for perfectly ordered crystals, without zero-point energy, spin–orbit coupling or a Hubbard U. VASP gives the energies, forces and stresses, and our own optimiser moves the atoms and the cell, with the stress corrected for the finite cutoff."}, "structure": {"cell": {"a": 2.849, "c": 9.865}, "sites": [["Re", "4f", "1/3", "2/3", 0.6082], ["C", "2c", "1/3", "2/3", 0.25]], "relaxed_in": "vdW-DF3-opt2", "starting_structure": "a calculated one from the Materials Project", "before_relaxation": {"space_group": "P6_3/mmc", "cell": {"a": 2.856, "c": 9.863}, "sites": [["Re", "4f", "1/3", "2/3", 0.6083], ["C", "2c", "1/3", "2/3", 0.25]]}}, "values": {"volume_Å3_per_atom": 11.56, "density_g_per_cm3": 18.41, "formation_energy_eV_per_atom": -0.095, "band_gap_eV": 0.0, "magnetic_order": "none"}, "notes_on_the_results": {"notes": ["Relaxed Re₂C: space group P6_3/mmc, 6 atoms in the primitive cell, 11.56 Å³ per atom, 18.41 g/cm³", "Neighbours: Re has 3 C at 2.16 Å and 10 Re (3 at 2.70, 1 at 2.80 and 6 at 2.85 Å). C has 6 Re at 2.16 Å [CRe₆ trigonal prism].", "Formation energy: −0.095 eV per atom, from hcp Re (space group P6_3/mmc) and graphite (space group P6_3/mmc).", "Magnetism: no moments. No lower state came from starting with parallel spins.", "Band gap (vdW-DF3-opt2): none, so it is a metal. The density of states at the Fermi level, averaged over about 0.1 eV, is 0.24 per eV per atom."]}, "run_times": {"this_calculation": ["VASP, vdW-DF3-opt2 single point, 4 runs (6 atoms): from 28 s (98 k-points, spin-polarised, light settings) to 62 s (784 k-points) on 16 vCPUs, summing to 2.7 min.", "The learned potential PET-OMat, finite-difference Hessian to precondition DFT's relaxation (6 atoms): 10 s on 4 vCPUs (AMD EPYC).", "VASP, vdW-DF3-opt2 relaxation (6 atoms, 363 k-points, 3 steps): 90 s on 16 vCPUs (Intel Xeon).", "VASP, vdW-DF3-opt2 single point with band energies (6 atoms, 784 k-points, bands at 148 k-points): 85 s on 16 vCPUs (Intel Xeon).", "Together these used 90 vCPU-minutes."]}}